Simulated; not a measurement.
{"formula": "LaAuOSe", "space_group": "Cmme", "property": "surface energy and band edges", "of": {"face": "(0 0 1)", "terminations": ["half a plane of Se, with La at 1.57 Å beneath it as cut", "half a plane of Se, with 2 Au at 2.01 Å beneath it as cut"]}, "method": {"name": "r²SCAN on a slab", "program": "dft"}, "notes": ["The cut leaves half of one plane on each side, and a face that ends in a whole plane can have very different values.", "The cut breaks 11.5 La–Se (3.34 to 3.35 Å) and 5.7 Au–Se (2.49 Å) bonds per nm², for the two new faces together.", "The slab's two sides differ, so its energy and stress are their means, and any pair of numbers is in the order of the terminations.", "The slab is bare and stoichiometric. A learned potential (PET-OMat) chose its cut.", "The values leave out spin–orbit coupling.", "The remaining notes are on the crystal's structure and ground state.", "In our tests on compounds of Rh, Ir, Pd, Pt or Au with oxygen or a halogen, the gap in r²SCAN was typically 30 to 50% narrower than HSE06's, which may itself be too wide."], "caution": "Some of these results are doubtful; see the notes after them.", "values": {"mean_surface_energy_J_per_m2": null, "ionisation_energy_eV": null, "electron_affinity_eV": null}, "structure": {"cell": {"a": 5.89, "b": 5.915, "c": 9.538}, "sites": [["La", "4g", 0, 0.25, 0.3747], ["Au", "4e", 0.25, 0.25, 0], ["O", "4b", 0.25, 0, 0.5], ["Se", "4g", 0, 0.25, 0.7895]], "relaxed_in": "r²SCAN", "starting_structure": "a calculated one from the Open Quantum Materials Database", "slab": {"atoms": 48, "thickness_A": 28.6, "surface_cell": {"a": 5.89, "b": 5.91, "gamma": 90.0}}}, "ground_state": {"method": "r²SCAN", "program": "dft", "energy_above_hull_meV_per_atom": 0, "magnetic_order": "none"}, "notes_on_the_results": {"notes": ["As cut, the slab has an electric field inside, from a polar cut or from charge that passes between its sides, and it wasn't relaxed. Another termination of this face needn't have one. Such a field tilts a slab's levels, and makes its energy depend on its thickness. So its figures are unreliable, and none is given as a value."], "on_the_method": {"known_error": "None applies, since it gives no value."}}, "run_times": {"this_property": ["The learned potential PET-OMat, first guess at the structure, which DFT may not use (8 atoms): 9 s on 4 vCPUs (AMD EPYC).", "The learned potential PET-OMat, screening and relaxations of candidate slabs, 4 runs (at most 128 atoms): from 60 s (1 face) to 3.7 min (13 faces) on 16 vCPUs, summing to 7.1 min.", "r²SCAN relaxation in a fixed cell, 8 runs (cell with vacuum): from 19 s (32 atoms, 9 k-points, 4 steps) to 73 s (80 atoms, 4 k-points, 7 steps) on 16 vCPUs (AMD EPYC), summing to 6.1 min.", "r²SCAN single point, 13 runs: from 22 s (48 atoms, 4 k-points, cell with vacuum) to 2.1 min (48 atoms, 100 k-points, cell with vacuum) on 16 vCPUs (AMD EPYC), summing to 8.7 min.", "r²SCAN single point, 5 runs: from 14 s (8 atoms, 96 k-points) to 33 s (40 atoms, 3 k-points, cell with vacuum) on 4 vCPUs (AMD EPYC), summing to 1.9 min.", "r²SCAN single point with band energies, 4 runs (cell with vacuum): from 1.9 min (64 atoms, 8 k-points, bands at 18 k-points) to 2.9 min (80 atoms, 6 k-points, bands at 17 k-points) on 16 vCPUs (AMD EPYC), summing to 9.3 min.", "r²SCAN single point with band energies, 2 runs (8 atoms, bands at 1 k-point): 8 s (75 k-points) and 11 s (147 k-points) on 4 vCPUs (AMD EPYC).", "HSE06 single point with band energies (8 atoms, 147 k-points, bands at 6 k-points): 26 s on 16 vCPUs (AMD EPYC).", "HSE06 single point, 4 runs (cell with vacuum): from 67 s (40 atoms, 3 k-points) to 2.4 min (48 atoms, 4 k-points) on 16 vCPUs (AMD EPYC), summing to 6.6 min.", "Together these used 10 vCPU-hours.", "These runs were for 5 cuts of its faces together."]}}